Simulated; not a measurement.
{"material": "amorphous Zr₀.₈Nb₀.₂O₂.₁ on GaN", "family": "amorphous insulators on GaN and silicon carbide", "design": {"channel": "GaN", "host": "Zr", "guest": "Nb", "share": 0.2, "nitrogen": 0}, "what": "one cell of amorphous Zr₀.₈Nb₀.₂O₂.₁", "formula": "Nb6Zr24O63", "method": "Quenched from the melt with the learned potential PET-MAD, which also gave the vibrations, and relaxed with its cell in r²SCAN (our DFT code). The gap with vibrations is from one snapshot, so its difference from the gap at rest is noisy. A gap is at Γ. It passes over one filled level for every 20 anions, and up to as many empty ones that are spread over fewer than ten atoms. The optical permittivity is from r²SCAN in VASP.", "check_against_measurements": {"summary": "Barriers for holes were compared with 18 photoemission values from three groups, mostly of simple oxides on GaN. A change of insulator within one group's values was 0.63 eV off, against 1.03 eV for predicting no change, but among the metal oxides alone it was hardly better than predicting no change. Barriers for electrons failed the same check (1.6 eV off, no better than no change), and oxynitrides, the interface's own dipole and the other properties are unchecked.", "properties": {"barrier for holes": {"bar": "missed, with an error in a change of 0.63 eV, where 0.5 was allowed and predicting no change gives 1.03", "least_change_taken_as_resolved": "0.65 eV"}}, "failed": {"barrier for electrons": "an error in a change of 1.63 eV, against a bar of 0.50 and 1.60 for predicting no change"}}, "known_limit": "Against 12 measured cases on GaN and SiC, ten of this method's conduction edges were within about 0.8 eV, as often high as low. MgO's was about 3 eV too low, and that of an oxide of Al and Ti 1.5 eV too high. So a change in the barrier for electrons between insulators was no better than predicting none.", "caveats": ["By our own rule, a cell is partly crystallised if its cations' strongest Bragg peak is over half a perfect crystal's. Glassy ones have 0.15 to 0.4 of it, and some lie between.", "The hybrid's gaps of these glasses can miss those of real films by about 2 eV either way. Silica's is 9.9 eV against a measured 8.9 (Afanas'ev and Stesmans, 2000), and MgO's barriers on GaN are 2.3 eV for holes and 0.1 for electrons, against a measured 1.2 and 2.8 (Supardan and colleagues, 2019)."], "quench_ps": 14.1, "partly_crystallised": false, "density_g_cm3": 5.259, "optical_permittivity_zz": 4.691, "gap_ev": {"r2scan": 3.915, "hse06": 4.979, "dielectric_dependent_pbe0": 5.411, "dielectric_dependent_pbe0_with_vibrations": 5.133}, "cations": {"Nb": {"anions_around": 5.667, "median_bond_angstrom": 1.942}, "Zr": {"anions_around": 6.917, "median_bond_angstrom": 2.139}}, "largest_force_left_ev_angstrom": 0.017, "structure_from_learned_potential": {"lattice_angstrom": [[10.599, 0.0, 0.0], [0.0, 10.599, 0.0], [0.0, 0.0, 10.599]], "sites_fractional": [["Zr", 0.0457, 0.7657, 0.6983], ["Zr", 0.7652, 0.385, 0.9566], ["O", 0.2427, 0.8482, 0.1797], ["Nb", 0.4378, 0.7285, 0.4253], ["O", 0.5553, 0.2821, 0.4754], ["O", 0.999, 0.4194, 0.6009], ["O", 0.4244, 0.2389, 0.9994], ["Zr", 0.4326, 0.4019, 0.8672], ["O", 0.725, 0.7269, 0.2763], ["O", 0.991, 0.0717, 0.079], ["O", 0.0316, 0.9033, 0.5742], ["O", 0.7862, 0.9292, 0.0818], ["Zr", 0.3761, 0.2627, 0.5409], ["O", 0.9712, 0.6595, 0.3891], ["O", 0.6098, 0.3093, 0.8548], ["O", 0.2169, 0.8734, 0.7229], ["O", 0.9968, 0.4135, 0.3438], ["O", 0.4974, 0.4282, 0.2373], ["O", 0.9792, 0.7402, 0.1431], ["O", 0.5889, 0.4834, 0.0074], ["Nb", 0.8543, 0.49, 0.6891], ["O", 0.7957, 0.1815, 0.5288], ["Zr", 0.1091, 0.2765, 0.6794], ["O", 0.9901, 0.498, 0.8476], ["Zr", 0.6287, 0.5671, 0.179], ["O", 0.4823, 0.9311, 0.3082], ["Zr", 0.077, 0.807, 0.2925], ["O", 0.2103, 0.1514, 0.1678], ["O", 0.5402, 0.0008, 0.057], ["O", 0.2418, 0.3677, 0.2768], ["Nb", 0.3775, 0.327, 0.1721], ["Zr", 0.3043, 0.0177, 0.264], ["Zr", 0.9297, 0.5604, 0.2183], ["Zr", 0.801, 0.7568, 0.4547], ["O", 0.1322, 0.294, 0.0091], ["O", 0.76, 0.4898, 0.3007], ["Zr", 0.067, 0.291, 0.2016], ["O", 0.1434, 0.9789, 0.367], ["O", 0.0732, 0.4827, 0.1181], ["Zr", 0.8152, 0.1154, 0.1614], ["Zr", 0.6201, 0.8699, 0.1834], ["Zr", 0.5742, 0.1101, 0.3811], ["O", 0.8765, 0.6649, 0.6252], ["O", 0.7404, 0.5504, 0.8226], ["O", 0.6443, 0.7262, 0.0497], ["Zr", 0.2973, 0.6706, 0.1155], ["O", 0.708, 0.1939, 0.025], ["O", 0.8137, 0.564, 0.0651], ["O", 0.462, 0.5581, 0.7857], ["O", 0.7813, 0.9153, 0.5645], ["O", 0.4449, 0.1728, 0.2441], ["Zr", 0.1545, 0.5304, 0.4571], ["Zr", 0.6559, 0.2453, 0.664], ["O", 0.7116, 0.0049, 0.2954], ["O", 0.0579, 0.1477, 0.8168], ["O", 0.2237, 0.3695, 0.5384], ["O", 0.4705, 0.6886, 0.2366], ["O", 0.2494, 0.9967, 0.9627], ["O", 0.9382, 0.1721, 0.3166], ["Nb", 0.558, 0.1276, 0.9381], ["O", 0.1432, 0.6355, 0.6053], ["Zr", 0.9192, 0.0396, 0.4752], ["Zr", 0.8146, 0.3282, 0.3958], ["O", 0.9792, 0.8001, 0.8685], ["O", 0.3281, 0.4699, 0.0427], ["O", 0.2312, 0.3901, 0.8109], ["O", 0.6886, 0.0917, 0.7908], ["O", 0.3447, 0.0967, 0.4429], ["O", 0.4673, 0.0263, 0.8146], ["O", 0.322, 0.843, 0.4859], ["O", 0.3615, 0.581, 0.465], ["O", 0.4973, 0.8014, 0.7431], ["Zr", 0.8442, 0.7736, 0.992], ["Nb", 0.1354, 0.4798, 0.9417], ["Nb", 0.122, 0.1154, 0.975], ["O", 0.5702, 0.0686, 0.5741], ["O", 0.8889, 0.3143, 0.1115], ["O", 0.4129, 0.748, 0.9793], ["O", 0.1904, 0.6415, 0.2921], ["O", 0.829, 0.3242, 0.7797], ["O", 0.0623, 0.1419, 0.5494], ["O", 0.4639, 0.3012, 0.698], ["Zr", 0.2114, 0.9971, 0.5627], ["Zr", 0.5844, 0.6727, 0.8684], ["O", 0.2672, 0.1531, 0.6649], ["Zr", 0.3528, 0.8793, 0.8522], ["O", 0.7421, 0.4218, 0.569], ["Zr", 0.6345, 0.9316, 0.6979], ["O", 0.1853, 0.6491, 0.9578], ["O", 0.5993, 0.7422, 0.498], ["O", 0.722, 0.8127, 0.8328], ["O", 0.9103, 0.8881, 0.3559], ["O", 0.7012, 0.2341, 0.2828]]}, "structure_after_r2scan": {"lattice_angstrom": [[10.756, -0.036, 0.031], [-0.036, 10.492, 0.001], [0.031, 0.001, 10.505]], "sites_fractional": [["Zr", 0.0499, 0.7497, 0.7029], ["Zr", 0.7679, 0.3844, 0.9658], ["O", 0.2466, 0.8492, 0.1785], ["Nb", 0.4406, 0.737, 0.4266], ["O", 0.5371, 0.2846, 0.489], ["O", 0.9729, 0.39, 0.5851], ["O", 0.4377, 0.2429, 0.0017], ["Zr", 0.436, 0.4003, 0.8681], ["O", 0.7141, 0.7294, 0.284], ["O", 0.9972, 0.0885, 0.0963], ["O", 0.0254, 0.8895, 0.5723], ["O", 0.7895, 0.9378, 0.0812], ["Zr", 0.3615, 0.2516, 0.5589], ["O", 0.9703, 0.6623, 0.3801], ["O", 0.6262, 0.3154, 0.8451], ["O", 0.2139, 0.8597, 0.7187], ["O", 0.0091, 0.4158, 0.3372], ["O", 0.4981, 0.4304, 0.2367], ["O", 0.9752, 0.7408, 0.1348], ["O", 0.5827, 0.4919, 0.0072], ["Nb", 0.8593, 0.4919, 0.6996], ["O", 0.783, 0.1757, 0.5281], ["Zr", 0.0909, 0.2699, 0.6835], ["O", 0.0243, 0.5551, 0.8095], ["Zr", 0.6341, 0.568, 0.1852], ["O", 0.4821, 0.9335, 0.3106], ["Zr", 0.0732, 0.8082, 0.2854], ["O", 0.2206, 0.1558, 0.1632], ["O", 0.5463, 0.0066, 0.0579], ["O", 0.2415, 0.3725, 0.2727], ["Nb", 0.379, 0.3271, 0.1727], ["Zr", 0.3044, 0.0189, 0.2683], ["Zr", 0.935, 0.5569, 0.2139], ["Zr", 0.8037, 0.7529, 0.453], ["O", 0.1333, 0.2928, 0.9938], ["O", 0.7701, 0.4949, 0.3156], ["Zr", 0.0694, 0.2873, 0.1928], ["O", 0.1387, 0.9779, 0.3631], ["O", 0.0697, 0.4833, 0.0971], ["Zr", 0.8155, 0.1249, 0.1688], ["Zr", 0.6202, 0.8757, 0.1825], ["Zr", 0.5772, 0.1202, 0.3814], ["O", 0.8773, 0.6585, 0.621], ["O", 0.7486, 0.5514, 0.8292], ["O", 0.6518, 0.7288, 0.0536], ["Zr", 0.3068, 0.6719, 0.1194], ["O", 0.7092, 0.1968, 0.027], ["O", 0.8076, 0.5574, 0.0726], ["O", 0.4831, 0.5453, 0.7718], ["O", 0.7785, 0.9107, 0.5637], ["O", 0.4446, 0.175, 0.2498], ["Zr", 0.1672, 0.523, 0.4414], ["Zr", 0.6406, 0.241, 0.6561], ["O", 0.7108, 0.0096, 0.2968], ["O", 0.0433, 0.1307, 0.8176], ["O", 0.2144, 0.3619, 0.5433], ["O", 0.4725, 0.6922, 0.2363], ["O", 0.2449, 0.9936, 0.9562], ["O", 0.9392, 0.1769, 0.3254], ["Nb", 0.563, 0.1269, 0.9303], ["O", 0.1405, 0.6282, 0.5851], ["Zr", 0.9105, 0.0342, 0.4772], ["Zr", 0.8333, 0.3358, 0.4132], ["O", 0.9734, 0.8163, 0.8645], ["O", 0.3265, 0.4712, 0.0382], ["O", 0.235, 0.3968, 0.8049], ["O", 0.6824, 0.0893, 0.7833], ["O", 0.328, 0.0987, 0.4478], ["O", 0.4673, 0.014, 0.821], ["O", 0.3171, 0.8447, 0.4798], ["O", 0.3635, 0.5841, 0.4541], ["O", 0.4883, 0.791, 0.7413], ["Zr", 0.8431, 0.7834, 0.9883], ["Nb", 0.1438, 0.4942, 0.9283], ["Nb", 0.1192, 0.1123, 0.9709], ["O", 0.5606, 0.0605, 0.5685], ["O", 0.8895, 0.3198, 0.121], ["O", 0.425, 0.7489, 0.9824], ["O", 0.1842, 0.6381, 0.2756], ["O", 0.8911, 0.3514, 0.824], ["O", 0.0501, 0.1344, 0.5563], ["O", 0.4538, 0.2666, 0.7221], ["Zr", 0.1972, 0.9885, 0.5636], ["Zr", 0.5831, 0.6699, 0.8722], ["O", 0.2481, 0.1423, 0.6756], ["Zr", 0.3475, 0.8682, 0.8522], ["O", 0.7377, 0.4119, 0.5925], ["Zr", 0.6235, 0.9203, 0.6895], ["O", 0.2027, 0.6627, 0.9508], ["O", 0.594, 0.754, 0.51], ["O", 0.7136, 0.8106, 0.8287], ["O", 0.9073, 0.8884, 0.3504], ["O", 0.7074, 0.2452, 0.2963]]}, "run_times": ["r²SCAN and HSE06 on the channel's crystal in our DFT code (4 atoms): 11 s on 16 vCPUs (Intel Xeon).", "melt, quench and vibrations of the glass with PET-MAD, 6 runs (93 atoms): 754 to 887 s each on 4 vCPUs (Intel Xeon).", "r²SCAN relaxation of the glass in our DFT code, 6 runs (93 atoms): 118 to 529 s each on 16 vCPUs (AMD EPYC, Intel Xeon).", "levels of the glass in our DFT code, once with HSE06 and twice with dielectric-dependent PBE0, 6 runs (93 atoms): 171 to 803 s each on 16 vCPUs (AMD EPYC, Intel Xeon).", "melt and quench of the insulator on the channel with PET-MAD, 10 runs (270 atoms): 630 to 1,645 s each on 16 vCPUs (AMD EPYC, Intel Xeon).", "r²SCAN relaxation of the stack in our DFT code, 10 runs (360 atoms): 341 to 605 s each on 16 vCPUs (AMD EPYC, Intel Xeon)."]}